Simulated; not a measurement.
{"formula": "MnPd2Cu", "space_group": "P4/mmm", "property": "orbital make-up of the electronic states", "method": {"name": "r²SCAN, with Löwdin's projections of the states", "program": "our DFT code", "known_error": "In our tests on 61 crystals, our DFT code and VASP agreed within 0.05 eV on a centre and 1 point on a share nine times in ten, but another choice of orbitals often changes a share by 10 to 60% of itself, and typically moves a centre by 0.1 eV, or by 0.3 for an early metal's d and 0.7 for a metal's p."}, "notes": ["Our DFT code projects the states on free atoms' orbitals, made orthogonal by Löwdin's method, and our own script averages over energy, so counts and shares are approximate.", "A shell's centre is the mean energy of the middle 80% of its filled states, over all its element's atoms, and its marks are the means around their 10% and 90% points. Its count includes its share of the bonds, so a formally empty shell has one too.", "Energies are from the Fermi level, and states are counted down to −12 eV. A shell may have gaps between its marks, so its centre is a mean and needn't be a level. Weight in a distant band can pull a mark far out, and the centre too.", "Densities of states are of both spins, and are converged to about 5%, except beside narrow peaks and in dips. Those at the Fermi level are averaged over about 0.1 eV, so beside a steep edge they take in its tail.", "The remaining notes are on the crystal's structure and ground state.", "r²SCAN can give a metal moments that are too large, or that the real one lacks, and can choose the wrong order."], "caution": "Some of these results are doubtful; see the notes after them.", "values": {"filled_shells": {"Mn 3d": {"electrons_per_atom": 5.4, "centre_eV": -2.96, "lower_mark_eV": -4.7, "upper_mark_eV": -1.1}, "Pd 4d": {"electrons_per_atom": 9.5, "centre_eV": -2.87, "lower_mark_eV": -4.7, "upper_mark_eV": -1.0}, "Cu 3d": {"electrons_per_atom": 9.8, "centre_eV": -2.28, "lower_mark_eV": -3.9, "upper_mark_eV": -1.1}}, "states_at_the_fermi_level_per_eV_per_atom": 0.27, "mean_states_per_eV_per_atom_in_ranges_from_the_fermi_level": {"−1.5 to 0 eV": 1.23, "−0.3 to 0 eV": 0.33, "0 to 0.3 eV": 0.23, "0 to 1.5 eV": 0.23}, "shares_at_the_fermi_level_percent": {"Pd 4d": 25, "Mn 3d": 17, "Cu 3d": 8, "the rest": 51}, "states_at_the_fermi_level_per_eV_per_atom_of_its_element": {"Mn 3d": 0.18, "Pd 4d": 0.13, "Cu 3d": 0.085}}, "structure": {"cell": {"a": 4.002, "c": 3.5}, "sites": [["Mn", "1a", 0, 0, 0], ["Pd", "2e", 0, 0.5, 0.5], ["Cu", "1c", 0.5, 0.5, 0]], "relaxed_in": "r²SCAN", "starting_structure": "a calculated one from the Open Quantum Materials Database"}, "ground_state": {"method": "r²SCAN", "program": "our DFT code", "energy_above_hull_meV_per_atom": 0, "magnetic_order": "ferromagnetic"}, "notes_on_the_results": {"notes": ["Within 1.5 eV of the Fermi level the density of states, per eV and atom and averaged over about 0.1 eV, is highest (2.44) at the lower end of that range. Within 1.5 eV of the Fermi level it is lowest (0.16) at +0.65 eV.", "The rest of the states lies in shells that aren't named, such as most elements' outer s, or in no orbital, as between the atoms. At the Fermi level it is so large that the named shells are a poor description. Most metals' empty p shells aren't projected on, so their neighbours' counts and shares take in part of that weight."]}, "run_times": {"this_property": ["Our DFT code, r²SCAN single point with density of states (4 atoms, 810 k-points, 4,864-point k-mesh for the density of states, spin-polarised): 58 s on 4 vCPUs (AMD EPYC)."]}}